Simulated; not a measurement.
{"formula": "UCr6P4", "space_group": "P-6m2", "property": "orbital make-up of the electronic states", "method": {"name": "r²SCAN, with Löwdin's projections of the states", "program": "our DFT code", "known_error": "In our tests on 61 crystals, our DFT code and VASP agreed within 0.05 eV on a centre and 1 point on a share nine times in ten, but another choice of orbitals often changes a share by 10 to 60% of itself, and typically moves a centre by 0.1 eV, or by 0.3 for an early metal's d and 0.7 for a metal's p."}, "notes": ["Our DFT code projects the states on free atoms' orbitals, made orthogonal by Löwdin's method, and our own script averages over energy, so counts and shares are approximate.", "A shell's centre is the mean energy of the middle 80% of its filled states, over all its element's atoms, and its marks are the means around their 10% and 90% points. Its count includes its share of the bonds, so a formally empty shell has one too.", "Energies are from the Fermi level, and states are counted down to −12 eV, or −17 for U 6d, Cr 3d and P 3p. A shell may have gaps between its marks, so its centre is a mean and needn't be a level. Weight in a distant band can pull a mark far out, and the centre too.", "In reality the 5f states of U are much changed by spin–orbit coupling and by correlation, which are left out, so their figures are only a rough guide.", "Densities of states are of both spins, and are converged to about 5%, except beside narrow peaks and in dips. Those at the Fermi level are averaged over about 0.1 eV, so beside a steep edge they take in its tail.", "The rest of the states lies in shells that aren't named, such as most elements' outer s, or in no orbital, as between the atoms. Most metals' empty p shells aren't projected on, so their neighbours' counts and shares take in part of that weight.", "The d shell of U is wide enough to take in part of the neighbours' states, so its weight in the filled states and at the Fermi level can be too high.", "The remaining notes are on the crystal's structure and ground state.", "r²SCAN puts the magnetic metals Cr, Fe and Co too low in energy beside many of their compounds, so one that has been made can seem unstable, most of all where that element is among its competing phases.", "A partly filled 5f shell has several states in r²SCAN, and a calculation can end in one that is up to 0.1 eV per atom above the lowest, with another gap and another ranking of the magnetic orders. In our tests, r²SCAN's volumes for metals with moments on uranium ran from 4% too small to 7% too large.", "DFT can miss strong correlation in the 5f bands of uranium, so the real states at the Fermi level may be quite different.", "r²SCAN can give a metal moments that are too large, or that the real one lacks, and can choose the wrong order."], "caution": "The crystal's structure or ground state is in some doubt; see the notes after the results.", "structure": {"cell": {"a": 7.05, "c": 3.556}, "sites": [["U", "1a", 0, 0, 0], ["Cr", "3j", 0.5364, 0.4636, 0], ["Cr", "3k", 0.2042, 0.7958, 0.5], ["P", "1c", "1/3", "2/3", 0], ["P", "3k", 0.8149, 0.1851, 0.5]], "relaxed_in": "r²SCAN", "starting_structure": "a calculated one from the Materials Project"}, "values": {"filled_shells": {"U 6d": {"electrons_per_atom": 2.9, "centre_eV": null, "lower_mark_eV": null, "upper_mark_eV": -0.7}, "U 5f": {"electrons_per_atom": 3.0, "centre_eV": -0.68, "lower_mark_eV": -2.8, "upper_mark_eV": -0.2}, "Cr 3d": {"electrons_per_atom": 5.2, "centre_eV": -2.29, "lower_mark_eV": -5.4, "upper_mark_eV": -0.6}, "P 3p": {"electrons_per_atom": 3.6, "centre_eV": -4.62, "lower_mark_eV": -6.5, "upper_mark_eV": -2.1}}, "states_at_the_fermi_level_per_eV_per_atom": 0.4, "mean_states_per_eV_per_atom_in_ranges_from_the_fermi_level": {"−1.5 to 0 eV": 0.89, "−0.3 to 0 eV": 0.67, "0 to 0.3 eV": 0.5, "0 to 1.5 eV": 0.88}, "shares_at_the_fermi_level_percent": {"Cr 3d": 54, "U 5f": 28, "P 3p": 7, "U 6d": 6, "the rest": 6}, "states_at_the_fermi_level_per_eV_per_atom_of_its_element": {"U 6d": 0.25, "U 5f": 1.25, "Cr 3d": 0.4, "P 3p": 0.073}}, "ground_state": {"method": "r²SCAN", "program": "our DFT code", "energy_above_hull_meV_per_atom": 23, "magnetic_order": "antiferromagnetic"}, "notes_on_the_results": {"notes": ["Part of U 6d lies far down, among the s bands, which pull its lower mark down to −10.4 eV, and can pull its centre too, which comes out at −3.93 eV, so neither is given as a value.", "Within 1.5 eV of the Fermi level the density of states, per eV and atom and averaged over about 0.1 eV, is highest (1.16) at +1.35 eV. Within 1.5 eV of the Fermi level it is lowest (0.40) at the Fermi level.", "The remaining notes are on the crystal's structure and ground state.", "The ground state's moments on uranium are the spins alone, without the orbital moments that spin–orbit coupling brings. The real moments on uranium, and their order, may be quite different, and in many such metals they vanish.", "In its magnetic order, a distortion shifts atoms by up to 0.06 Å, which is averaged out in the structure that is given."]}, "run_times": {"this_property": ["Our DFT code, r²SCAN single point with density of states (22 atoms, 150 k-points, 1,080-point k-mesh for the density of states, spin-polarised): 6.5 min on 16 vCPUs (AMD EPYC)."]}}